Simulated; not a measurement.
{"formula": "BiAlIrO6", "space_group": "P-31c", "property": "lattice thermal conductivity", "of": {"temperature_K": 600}, "method": {"name": "the phonons' Boltzmann equation with three-phonon, four-phonon and isotope scattering but none by electrons or spins, and wave-like tunnelling between branches, on forces from r²SCAN", "program": "The DFT code, phono3py 4.13 and FourPhonon 1.3, with our own scripts for the force constants", "known_error": "In our test of r²SCAN near 300 K on 44 crystals that are bonded in three dimensions, it lay typically 13% above single crystals' measured values and 50% above polycrystals', and one in ten was off by a factor of 2. None of those was a metal or a magnet, or held hydrogen."}, "notes": ["The crystal is taken as perfectly ordered, and any mixing of its elements on one kind of site, as in a solid solution, would usually lower the conductivity, and greatly if their masses differ widely.", "The conductivity is a mean over directions, for the perfect lattice as it is at 0 K, whether or not that survives to this temperature.", "The force constants were fitted to the forces in 40 randomly displaced supercells, without the long-range forces of Born charges, for which the crystal's gap in r²SCAN is too narrow.", "The strongest bonds set the cubic forces' share, which says little of a loosely held atom.", "The carriers' medians are weighted by the heat that each mode carries, and that of the free path needn't be the product of the other two. These medians follow whichever modes still carry the heat, so more scattering can raise them.", "Branches are counted from the lowest at each wavevector.", "The phonons' mesh has 405 wavevectors, and a listed mode's share of the heat is that of all its equivalent wavevectors together. The modes nearest Γ also stand for the longer waves that the mesh misses, so their shares, and those of the lowest frequencies, depend on the mesh.", "Tunnelling between branches is in the conductivity, and is left out of the shares of the heat and of the medians.", "As calculated, the crystal has no gap, or one of under 0.1 eV. Heat that electrons carry, which is most of a good metal's, is left out, and so is their scattering of phonons.", "The heat capacity and the diffusivity too are the vibrations' alone.", "Wavevectors q are in the reciprocal axes of the conventional cell.", "The vibrations are calculated without spin–orbit coupling, which can shift them with such heavy atoms.", "The remaining notes are on the crystal's structure and ground state.", "The magnetic orders were compared without spin–orbit coupling, which is strong on Ir, and can change which is lowest.", "r²SCAN can choose the wrong magnetic order, or give one to a crystal that really has none."], "caution": "The crystal's structure or ground state is in some doubt; see the notes after the results.", "values": {"conductivity_W_per_m_K": 2.4, "conductivity_by_axis_W_per_m_K": {"a": 2.5, "b": 2.5, "c": 2.2}, "isotopically_pure_conductivity_W_per_m_K": 2.4, "conductivity_in_100_nm_grains_W_per_m_K": 2.1, "conductivity_by_axis_within_one_100_nm_grain_W_per_m_K": {"a": 2.2, "b": 2.2, "c": 1.9}, "frequency_below_which_heat_is_carried_in_100_nm_grains_cm-1": {"50%": 67, "90%": 325}, "percent_of_heat_by_the_lowest_three_branches_in_100_nm_grains": 51, "lattice_thermal_diffusivity_mm2_per_s": 0.77, "isochoric_heat_capacity_MJ_per_m3_K": 3.15, "heat_carriers": {"median_free_path_nm": 8.0, "median_speed_km_per_s": 2.2, "median_lifetime_ps": 4.2, "percent_of_heat_capacity_that_carries_half_the_heat": 1.4}, "frequency_below_which_heat_is_carried_cm-1": {"50%": 58, "90%": 301}, "percent_of_heat_by_frequency_cm-1": {"0 to 100": 67, "100 to 200": 14, "200 to 300": 8, "300 to 400": 4, "400 to 500": 1, "500 to 600": 2, "over 600": 3}, "percent_of_heat_by_branch": {"1": 17, "2": 21, "3": 19, "4": 3, "5": 4, "6": 2, "7 to 54": 34}, "modes_that_carry_the_most_heat": [{"branch": 3, "at": "q = (1/9, 0, 0)", "equivalent_wavevectors": 6, "frequency_cm-1": 47, "speed_km_per_s": 5.1, "lifetime_ps": 8.7, "percent_of_heat": 6.2}, {"branch": 2, "at": "q = (1/9, 0, 1/5)", "equivalent_wavevectors": 12, "frequency_cm-1": 33, "speed_km_per_s": 3.0, "lifetime_ps": 14, "percent_of_heat": 5.7}, {"branch": 3, "at": "q = (1/9, 0, 1/5)", "equivalent_wavevectors": 12, "frequency_cm-1": 55, "speed_km_per_s": 4.5, "lifetime_ps": 6.1, "percent_of_heat": 5.5}, {"branch": 1, "at": "q = (1/9, 0, 1/5)", "equivalent_wavevectors": 12, "frequency_cm-1": 27, "speed_km_per_s": 2.4, "lifetime_ps": 16, "percent_of_heat": 4.2}, {"branch": 2, "at": "q = (1/9, 0, 0)", "equivalent_wavevectors": 6, "frequency_cm-1": 29, "speed_km_per_s": 3.2, "lifetime_ps": 11, "percent_of_heat": 3.0}, {"branch": 1, "at": "q = (1/9, 0, 2/5)", "equivalent_wavevectors": 12, "frequency_cm-1": 39, "speed_km_per_s": 2.2, "lifetime_ps": 14, "percent_of_heat": 2.5}, {"branch": 3, "at": "q = (0, 0, 1/5)", "equivalent_wavevectors": 2, "frequency_cm-1": 28, "speed_km_per_s": 4.0, "lifetime_ps": 18, "percent_of_heat": 2.2}, {"branch": 1, "at": "q = (1/9, 0, 0)", "equivalent_wavevectors": 6, "frequency_cm-1": 22, "speed_km_per_s": 2.3, "lifetime_ps": 13, "percent_of_heat": 1.8}], "heat_capacity_weighted_anharmonic_linewidth_percent_of_frequency": 3.4, "cubic_forces_at_classical_thermal_displacements_percent_of_harmonic": 20, "four_phonon_percent_of_heat_carrying_phonons_scattering": 14, "tunnelling_percent_of_conductivity": 20}, "structure": {"cell": {"a": 5.059, "c": 9.834}, "sites": [["Bi", "2b", 0, 0, 0], ["Al", "2c", "1/3", "2/3", 0.25], ["Ir", "2d", "2/3", "1/3", 0.25], ["O", "12i", 0.0043, 0.3724, 0.1434]], "relaxed_in": "r²SCAN", "starting_structure": "a calculated one from the Alexandria database"}, "ground_state": {"method": "r²SCAN", "program": "dft", "energy_above_hull_meV_per_atom": 24, "magnetic_order": "antiferromagnetic"}, "notes_on_the_results": {"notes": ["The forces are those of the antiferromagnetic state that was calculated, at 0 K. Its spins then have less symmetry than the crystal, so the fit averages the force constants over their domains, and misses the harmonic forces by 2.7%. Heat that the spins carry is left out, and so is their scattering of phonons. That scattering would lower the lattice's part, above all where the spins are disordered. In our test at 300 K, MnF₂, MnO and MnTe, and NiO and Fe₂O₃ with a U, came out at 0.7 to 1.4 times their measured conductivities, but Cr₂O₃ at 3.4 times.", "The conductivity would be 14% higher without four-phonon scattering, and unchanged in the relaxation-time approximation.", "Our own correction for the longest sound waves, which phono3py's mesh samples poorly, gives 10% of the conductivity.", "The grains' walls are taken to scatter every phonon. The conductivity in grains includes 0.49 W/(m K) of tunnelling, which was calculated again with the walls' scattering added to the modes' widths. The values by axis within one grain include tunnelling.", "Tunnelling isn't calculated again for the mean values without four-phonon scattering and with one isotope of each element, but is held at 0.49 W/(m K).", "By the fitted force constants, the lowest optical mode at Γ is 78 cm⁻¹, moving the atoms mostly perpendicular to c, with 99% of its kinetic energy on Bi; and the lowest mode of the waves that double the cell, at A, is 49 cm⁻¹, moving the atoms mostly perpendicular to c, with 50% of its kinetic energy on Bi, 31% on Ir and 14% on O. A mode can be low because its atoms are heavy, so these shares needn't show which atom is held most loosely.", "A separate calculation of its harmonic spectrum, by frozen waves, found no imaginary mode at its own wavevectors.", "The remaining notes are on the crystal's structure and ground state.", "Without a U, the gap in r²SCAN of a compound with moments on an open d shell can be several times too narrow."]}, "run_times": {"this_property": ["Drawing of randomly displaced supercells: 4 s on 4 vCPUs (AMD EPYC).", "r²SCAN single point, 44 runs (spin-polarised): from 95 s (108 atoms, 18 k-points) to 12 min (180 atoms, 32 k-points) on 16 vCPUs (AMD EPYC), summing to 2.6 h.", "phono3py and FourPhonon, phonon Boltzmann transport with three-phonon scattering and randomly sampled four-phonon processes, after a fit of force constants to given forces (18 atoms, 405 three-phonon q-points): 3.8 min on 16 vCPUs (AMD EPYC).", "Together these used 42 vCPU-hours."]}}